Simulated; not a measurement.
{"formula": "AgCrSnS3", "space_group": "Cmcm", "property": "dielectric response", "method": {"name": "r²SCAN finite displacements for the vibrations and the Born charges, by forces and Berry phases, and PBEsol+U (U = 2.8 eV on Cr) perturbation theory for the electronic permittivity, at 0 K, in its magnetic order", "program": "dft", "known_error": "In our tests on magnetic insulators, nearly all with a U, PBEsol's electronic permittivity on its own structures was typically 17% above the measured one (17 crystals, whose mean errors ran from 5 to 40%), and in CrN, where it stood in as it does here, both permittivities were about 35% above those of one measured film."}, "notes": ["The indices and the reflectance, at normal incidence, hold well below the gap and above the vibrations, and the polarisability is by Clausius and Mossotti's relation. A single permittivity is a mean over directions, and the single index and the reflectance follow from the mean electronic permittivity. The principal indices are listed lowest first, and the birefringence is their spread.", "Tensors have x along a and y in the plane of a and b, and a Born tensor is that of the atom at its site's listed position, with a row for each direction of the field. An element's sites are numbered in the structure's order.", "The listed frequencies are harmonic, at Γ and transverse, with each degenerate set given once. Stability away from Γ wasn't calculated.", "The values leave out spin–orbit coupling.", "The remaining notes are on the crystal's structure and ground state.", "r²SCAN can choose the wrong magnetic order, or give one to a crystal that really has none."], "caution": "Some of these results are doubtful; see the notes after them.", "structure": {"cell": {"a": 3.58, "b": 14.704, "c": 9.624}, "sites": [["Ag", "4c", 0, 0.3169, 0.25], ["Cr", "4a", 0, 0, 0], ["Sn", "4c", 0, 0.6626, 0.25], ["S", "4c", 0, 0.0376, 0.25], ["S", "8f", 0, 0.3903, 0.0219]], "relaxed_in": "r²SCAN", "starting_structure": "a calculated one from the Open Quantum Materials Database"}, "values": {"static_permittivity": 22.1, "electronic_permittivity": 13.6, "ionic_permittivity": 8.57, "refractive_index": 3.68, "principal_refractive_indices": [3.583, 3.621, 3.838], "birefringence": 0.256, "reflectance_below_the_gap": 0.328, "electronic_polarisability_Å3_per_formula_unit": 24.4, "static_permittivity_tensor": [[23.2, 0, 0], [0, 17.2, 0], [0, 0, 26.0]], "electronic_permittivity_tensor": [[14.7, 0, 0], [0, 12.8, 0], [0, 0, 13.1]], "born_charges_e": [{"site": "Ag", "mean": 1.29, "tensor": [[1.24, 0, 0], [0, 1.4, 0], [0, 0, 1.22]]}, {"site": "Cr", "mean": 2.58, "tensor": [[3.45, 0, 0], [0, 2.15, 1.26], [0, 0.89, 2.13]]}, {"site": "Sn", "mean": 2.71, "tensor": [[1.9, 0, 0], [0, 2.25, 0], [0, 0, 3.97]]}, {"site": "S1", "mean": -2.23, "tensor": [[-2.16, 0, 0], [0, -1.66, 0], [0, 0, -2.88]]}, {"site": "S2", "mean": -2.17, "tensor": [[-2.22, 0, 0], [0, -2.07, -0.36], [0, -0.32, -2.22]]}], "infrared_active_frequencies_cm-1": [43, 57, 90, 91, 124, 144, 155, 215, 239, 271, 289, 301, 307, 309, 350, 351], "permittivity_that_each_adds": [1.5, 2.22, 0.14, 0.4, 0.95, 0.51, 0.0, 0.0, 0.3, 1.03, 0.87, 0.0, 0.01, 0.45, 0.11, 0.06], "other_optical_frequencies_cm-1": [36, 61, 63, 68, 95, 119, 120, 227, 229, 236, 237, 242, 284, 289, 307, 326, 348], "highest_polar_longitudinal_frequency_cm-1": 357}, "ground_state": {"method": "r²SCAN", "program": "dft", "energy_above_hull_meV_per_atom": 54, "magnetic_order": "antiferromagnetic"}, "notes_on_the_results": {"notes": ["Perturbation theory here doesn't take r²SCAN with spin, so the electronic permittivity is PBEsol+U's, on the same structure. HSE06 gave no electronic permittivity. The response to a field didn't converge with the k-points of our usual mesh, and no finer one was run. So PBEsol stood in for HSE06, with a U of 2.8 eV on Cr. In our tests PBEsol+U's value was 8 to 34% above HSE06's in seven magnets, and 81% in one with a narrow gap, so it doesn't compare well with another crystal's in HSE06.", "Of the 8.57 that the ions add to the mean permittivity, 2.22 comes from the vibration at 57 cm⁻¹ (kinetic energy 40% Sn, 22% Cr, 21% S and 18% Ag), 1.50 from that at 43 cm⁻¹ (71% Ag and 12% S) and 1.03 from that at 271 cm⁻¹ (50% Cr and 48% S). The polar vibrations' mean frequency, weighted by what each adds and taken over inverse squares, is 71 cm⁻¹.", "The lowest optical vibration's kinetic energy is 98% Ag, and the highest one's 65% S and 32% Cr.", "With so narrow a gap the electronic permittivity can be far off.", "The structure's symmetry forbids piezoelectricity.", "For comparison, the crystal was relaxed again and calculated wholly in PBEsol, with a U of 2.8 eV on Cr. Its volume there is 2.8% smaller. Its gap on the k-mesh is then 0.44 eV. That gives a mean electronic permittivity of 14.07 and a static one of 21.7, with the lowest vibration at 41 cm⁻¹. That relaxation, and any run in PBEsol with phonons or Berry phases, count in this record's times, but not in its values.", "A separate calculation in HSE06, on the structure that is given, and free to go on to a finer k-mesh, gave a mean electronic permittivity of 9.61. HSE06 was usually the nearer to measurement in our tests on magnets, so this record's electronic permittivity and indices may be too high by more than its known error says. But with so narrow a gap HSE06's can be far off too.", "The remaining notes are on the crystal's structure and ground state.", "In rougher runs, whose k-points may differ, another magnetic order lies only 3.5 meV per Cr above the one that is given, and has a gap in r²SCAN that is about 0.4 eV narrower.", "Without a U, the gap in r²SCAN of a compound with moments on an open d shell can be several times too narrow."]}, "run_times": {"this_property": ["r²SCAN finite-difference Γ-point phonons with their ground state (12 atoms, 120 k-points, spin-polarised): 9.5 min on 16 vCPUs (Intel Xeon).", "r²SCAN single point with Berry-phase polarisation, 16 runs (12 atoms, 484 k-points, spin-polarised): 43 s to 4.4 min each on 16 vCPUs (Intel Xeon), summing to 32 min.", "HSE06 single point (12 atoms, 48 k-points, spin-polarised): 69 s on 16 vCPUs (Intel Xeon).", "HSE06 DFPT permittivity and Born charges with their ground state (12 atoms, 48 k-points, spin-polarised): 41 min on 32 vCPUs (Intel Xeon).", "PBEsol+U single point, 18 runs (12 atoms, spin-polarised): from 8 s (24 k-points, light settings) to 26 s (40 k-points) on 4 vCPUs (Intel Xeon), summing to 4.4 min.", "PBEsol+U single point, 3 runs (12 atoms, spin-polarised): from 14 s (192 k-points) to 28 s (180 k-points) on 16 vCPUs (Intel Xeon), summing to 68 s.", "PBEsol+U search for the lowest filling of the orbitals, 3 runs (12 atoms, 10 k-points, spin-polarised, light settings): 9 to 10 s each on 4 vCPUs (Intel Xeon), summing to 29 s.", "PBEsol+U single point with band energies, 8 runs (12 atoms, spin-polarised): from 11 s (180 k-points, bands at 15 k-points) to 40 s (192 k-points, bands at 159 k-points) on 16 vCPUs (Intel Xeon), summing to 3.1 min.", "PBEsol+U DFPT permittivity and Born charges with their ground state (12 atoms, 192 k-points, further k-points of its own for the field's response, spin-polarised): 12 min on 16 vCPUs (Intel Xeon).", "PBEsol+U relaxation (12 atoms, 80 k-points, spin-polarised, 7 steps): 22 s on 16 vCPUs (Intel Xeon).", "PBEsol+U DFPT Γ-point phonons, permittivity and Born charges with their ground state (12 atoms, 180 k-points, further k-points of its own for the field's response, spin-polarised): 5.0 min on 16 vCPUs (Intel Xeon).", "Together these used 39 vCPU-hours."]}}